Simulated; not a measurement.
{"formula": "C12H16O4", "space_group": "P-1", "property": "refractive index and optical absorption", "method": {"name": "r²SCAN+rVV10 by independent particles, moved to HSE06's gap, without excitons, local fields, phonons or spin–orbit coupling", "program": "dft", "known_error": "In our tests on three crystals of molecules or rare-gas atoms the refractive index was 6 to 9% too high, partly because their relaxed cells are denser than the measured ones."}, "notes": ["Local fields, which are strong in a molecule or a molecular ion, would lower the index most along its bonds, and can halve the birefringence, though they hardly changed a carbonate's.", "The onsets rest on HSE06's gap, which is too narrow in such crystals, and leave out excitons, which lower a real edge and so take back much of that error, or reverse it. In our two tests, that gap lay 0.3 and 0.4 eV above the measured edge of absorption.", "The remaining notes are on the crystal's structure and ground state.", "In a crystal of molecules, the gap in r²SCAN+rVV10 was typically 35 to 45% narrower than by G₀W₀ in our tests."], "structure": {"cell": {"a": 6.317, "b": 6.485, "c": 7.579, "alpha": 70.6, "beta": 76.05, "gamma": 67.42}, "sites": [["C", "2i", 0.0562, 0.2714, 0.3885], ["C", "2i", 0.1012, 0.218, 0.5824], ["C", "2i", 0.2523, 0.6151, 0.7939], ["C", "2i", 0.2993, 0.2176, 0.6163], ["C", "2i", 0.3579, 0.1876, 0.8035], ["C", "2i", 0.4397, 0.3812, 0.806], ["H", "2i", 0.0386, 0.8038, 0.3052], ["H", "2i", 0.1095, 0.606, 0.9068], ["H", "2i", 0.213, 0.1724, 0.9146], ["H", "2i", 0.3235, 0.7421, 0.7986], ["H", "2i", 0.4306, 0.2436, 0.4966], ["H", "2i", 0.4204, 0.6021, 0.3093], ["H", "2i", 0.5024, 0.0246, 0.8343], ["H", "2i", 0.5101, 0.3325, 0.9379], ["O", "2i", 0.1663, 0.7014, 0.6135], ["O", "2i", 0.1942, 0.2967, 0.2467]], "relaxed_in": "r²SCAN+rVV10", "starting_structure": "a measured one from the Crystallography Open Database"}, "values": {"refractive_index_at_long_wavelengths": 1.67, "electronic_permittivity": 2.78, "refractive_index_at_589_nm": 1.7, "refractive_index_at_589_nm_by_polarisation": {"nearly perpendicular to the ac plane": 1.55, "at 41° from c": 1.66, "at 27° from a": 1.86}, "birefringence_at_long_wavelengths": 0.28, "birefringence_at_589_nm": 0.316, "abbe_number": 33, "onset_of_direct_absorption_at_1_per_μm_eV": 5.06, "onset_above_band_gap_eV": 0.02, "onset_of_direct_absorption_at_10_per_μm_eV": 5.13, "direct_absorption_at_589_nm_per_μm": 0, "efficiency_of_an_ideal_solar_cell_0.5_μm_thick_by_direct_absorption_percent": 0.0}, "ground_state": {"method": "r²SCAN+rVV10", "program": "dft", "energy_above_hull_meV_per_atom": 183, "magnetic_order": "none"}, "notes_on_the_results": {"notes": ["Every transition is moved up by 0.97 eV, which makes the least direct gap 5.06 eV, as in HSE06. The band gap in HSE06 is 5.03 eV, and without phonons nothing is absorbed between the two.", "The transition across r²SCAN+rVV10's least direct gap, at Γ, is allowed: its Kane energy 2|p|²/m is 1.01 eV, as a mean over polarisations.", "Some polarisation reaches 1 per μm at 5.06 eV, and at 5.51 eV all of them do, a spread of 0.45 eV. The first polarisation lies at 35° from c and the last at 56° from c, 90° apart.", "Up to 12 eV, the mean ε₂, smoothed by 0.1 eV, has peaks of 3.9 at 5.6 eV, 1.9 at 6.4 eV and 1.9 at 9.4 eV.", "The remaining notes are on the crystal's structure and ground state.", "Its volume ends 8% smaller than in the measured structure from which it began. The calculation leaves out thermal and zero-point expansion.", "Another structure of this formula, a measured one (COD 2022053) in space group C2/m, made of separate C₆H₈O₂ molecules, lies 50 meV per atom below the crystal."]}, "run_times": {"this_property": ["HSE06 single point with band energies (32 atoms, 3×3×3 k-mesh, bands at 8 k-points): 16 s on 16 vCPUs (AMD EPYC).", "r²SCAN+rVV10 single point with independent-particle optics (32 atoms, 80 k-points, 115 bands, k·p interpolation between the k-points): 25 s on 16 vCPUs (AMD EPYC).", "r²SCAN+rVV10 single point with independent-particle optics (32 atoms, 80 k-points, 1 k-point for the optics, 47 empty bands): 18 s on 16 vCPUs (AMD EPYC).", "Together these used 16 vCPU-minutes."]}}